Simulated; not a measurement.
{"formula": "Ni2HfSn", "space_group": "Fm-3m", "property": "sound speeds, the Debye temperature, and rough estimates of the thermal conductivity", "method": {"name": "Christoffel's equation for sound, starting from the crystal as relaxed in BEEF-vdW", "program": "VASP 6.6.1", "run_in": "BEEF-vdW", "by_quantity": ["Debye temperature, longitudinal speed of sound, transverse speed of sound: BEEF-vdW, from the elastic constants"], "in_general": "The elastic constants, from strained cells in the ground state's own method, give the speeds and the Debye temperature. Cahill's model gives the conductivity of a glass, and Slack's formula a rough one for the crystal, with no scattering calculated and the anharmonicity guessed from Poisson's ratio. In our test on 51 measured crystals, with r²SCAN's elastic constants, Slack's was typically off by a factor of 2.6, either way. The ground state's own program gives the stresses. Our own scripts fit the elastic constants to them, and apply the published formulas."}, "values": {"longitudinal_sound_speed_of_a_polycrystal_in_km/s": 4.43, "shear_sound_speed_of_a_polycrystal_in_km/s": 2.11, "Debye_mean_of_the_sound_speeds_in_km/s": 2.33, "highest_sound_speed_in_any_direction_in_km/s": 4.79, "lowest_sound_speed_in_any_direction_in_km/s": 1.51, "acoustic_impedance_of_a_polycrystal_in_MRayl": 48.7, "Debye_temperature_from_the_elastic_constants_in_K": 278, "least_lattice_thermal_conductivity_at_300_K_by_Cahill's_model_in_W/(m_K)": 0.71, "lattice_thermal_conductivity_at_300_K_by_Slack's_formula_in_W/(m_K)": null}, "structure": {"cell": {"a": 6.304}, "sites": [["Ni", "8c", 0.25, 0.25, 0.25], ["Hf", "4a", 0, 0, 0], ["Sn", "4b", 0.5, 0.5, 0.5]], "relaxed_in": "BEEF-vdW", "starting_structure": "a measured one from the Crystallography Open Database"}, "notes_on_the_results": {"notes": ["Sound, from the elastic constants by VASP's BEEF-vdW: in a polycrystal 4.43 km/s lengthwise and 2.11 in shear, from a bulk modulus of 150 GPa, a shear modulus of 49.1 GPa and a density of 10.99 g/cm³. Its acoustic impedance is 48.7 MRayl.", "The three waves' speeds in km/s are 4.09, 2.64 and 2.64 along a. Over all directions they range from 1.51 to 4.79.", "Debye temperature: 278 K, from a mean speed of 2.33 km/s, which is over the single crystal's directions and weights the slowest waves most.", "Cahill's model gives 0.71 W/(m K) at 300 K for the conductivity that its lattice would have as a glass, which is roughly the least that it could have.", "In BEEF-vdW it is a metal, whose electrons carry and scatter heat, so Slack's estimate is left out."]}, "run_times": {"this_calculation": ["The learned potential PET-OMat, finite-difference Hessian to precondition DFT's relaxation, 2 runs (4 atoms): 8 s each on 4 vCPUs (AMD EPYC).", "VASP, BEEF-vdW relaxation in a fixed cell for the elastic constants, 2 runs (4 atoms, 17×17×17 k-mesh, 3 steps): 12 min each on 16 vCPUs.", "Together these used 6.5 vCPU-hours."]}}